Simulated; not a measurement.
{"formula": "La3CuGeSe7", "space_group": "P6_3", "property": "point defect", "of": {"defect": "La on Cu's site"}, "method": {"name": "r²SCAN+rVV10 supercell at one k-point, searched from several starting structures in PBEsol, corrected for its size, and set against HSE06's band edges", "program": "VASP 6.6.1, with our DFT code for the band edges and the permittivity, and pydefect 0.10.1 for the correction"}, "notes": ["Charges from +2 to 0 were calculated, in a supercell of 48 atoms whose images lie 10.7 Å apart. There, at one mean-value k-point, away from Γ, VASP relaxed ten defect structures with PBEsol, and then, with r²SCAN+rVV10, the best at each charge that the defect held. A relaxation stops, often at its first step in the second functional, once it is predicted to gain under 4 meV more in the first or 8 meV in the second, and that gain is counted. One that runs out of steps may have up to 50 meV left. The size correction (after Kumagai and Oba) uses a static permittivity of 15.0 to 16.9 by axis.", "Only the nearest neighbours are listed, so longer bonds may be left out.", "The remaining notes are on the crystal's structure and ground state.", "r²SCAN+rVV10 puts Cu's and Ag's filled d levels too high, so such a compound's gap is typically 0.6 to 1.1 eV too narrow, and can close."], "caution": "Some of these results are doubtful; see the notes after them.", "values": {"host_band_gap_eV": 2.15, "stable_charges": [2, 0], "further_charges_may_be_stable": true, "transition_levels": [{"charges": "+2/0", "above_valence_band_eV": 1.88, "below_conduction_band_eV": 0.27}], "formation_energy_with_fermi_level_at_valence_band_top_eV": {"+2": 0.24, "0": 4.0}, "formation_energy_with_fermi_level_in_mid_gap_eV": 2.39, "growth_for_these_energies": {"favours_the_defect": "most", "chemical_potentials_from_elements_at_0_K_eV": {"La": -5.0, "Cu": -0.58}, "in_equilibrium_with": ["elemental Ge", "solid La₂Se₃ (structure by analogy)", "solid La₆Ge₃Se₁₄ (structure by analogy)"]}, "opposite_growth": {"chemical_potentials_from_elements_at_0_K_eV": {"La": -6.07, "Cu": -0.48}, "in_equilibrium_with": ["solid Cu₃GeSe₄ from OQMD", "solid GeSe₂ from the Materials Project", "solid LaSe₂ from the Materials Project"], "adds_to_formation_energy_eV": 1.17}}, "structure": {"cell": {"a": 10.718, "c": 6.154}, "sites": [["La", "6c", 0.1306, 0.3562, 0], ["Cu", "2a", 0, 0, 0.0274], ["Ge", "2b", "1/3", "2/3", 0.4147], ["Se", "2b", "1/3", "2/3", 0.7924], ["Se", "6c", 0.0926, 0.2524, 0.5165], ["Se", "6c", 0.1006, 0.5797, 0.2644]], "relaxed_in": "r²SCAN+rVV10", "starting_structure": "a measured one from the Crystallography Open Database"}, "ground_state": {"method": "r²SCAN+rVV10", "program": "our DFT code", "energy_above_hull_meV_per_atom": 0, "magnetic_order": "none"}, "notes_on_the_results": {"notes": ["Aligned by the mean electrostatic potential, HSE06's valence-band top lies 0.34 eV below r²SCAN+rVV10's, and its conduction-band bottom 0.27 eV above r²SCAN+rVV10's, whose gap is 1.54 eV with the supercell's settings. Unless it is said below, a deep level stays put while those edges move, so its depth changes by that edge's shift.", "The level (+2/0) takes more than one electron at once (negative U), and there the charge +1 lies 0.13 eV higher by a hydrogen-like estimate. At a charge of 0 the electron has a wide orbital made of the band's own states, so that electron's energy is counted from the conduction-band bottom, and moves with it from r²SCAN to HSE06.", "At a charge of +2, it has 6 Se at 2.84 to 3.04 Å and 1 Cu at 2.86 Å, where Cu had 3 Se at 2.37 Å, and lies 1.1 Å off the site, and one Cu atom has moved 0.9 Å away from the defect's site. At a charge of 0, it has 6 Se at 2.84 to 3.03 Å and 1 Cu at 2.87 Å, where Cu had 3 Se at 2.37 Å, and lies 1.1 Å off the site, and one Cu atom has moved 0.9 Å away from the defect's site.", "Where La has a partly filled d or f shell, its levels are less sure, since r²SCAN misplaces such a shell. Much of the conduction-band bottom lies on La, whose 4f levels r²SCAN+rVV10 misplaces, so the defect's levels are less sure than usual. No run was made at a negative charge, since the search stops where PBEsol shows no level of the defect's own for more electrons, so such a state isn't ruled out.", "The supercell's shape and volume were held, and the strain around this La reaches its images, so the formation energies may be too high or too low."], "on_the_method": {"known_error": "This sort of defect wasn't checked systematically, but donors' levels deeper than 0.1 eV were 0.4 eV from measured ones on average, and anion vacancies' 0.6 eV; formation energies were 0.5 eV off for Schottky and Frenkel pairs, nearly all in halides, and a like calculation of neutral oxygen vacancies was 0.8 eV off."}}, "run_times": {"this_property": ["Our DFT code, r²SCAN single point (24 atoms, 36 k-points): 44 s on 4 vCPUs (AMD EPYC).", "Our DFT code, r²SCAN single point (24 atoms, 96 k-points): 24 s on 16 vCPUs (AMD EPYC).", "Our DFT code, r²SCAN single point with band energies, 2 runs (24 atoms, 36 k-points): 26 s (bands at 18 k-points) and 40 s (bands at 38 k-points) on 16 vCPUs (AMD EPYC).", "Our DFT code, HSE06 single point with band energies (24 atoms, 36 k-points, bands at 4 k-points): 9.7 min on 32 vCPUs (AMD EPYC).", "Our DFT code, r²SCAN single point with band energies (24 atoms, 45 k-points, bands at 4 k-points): 46 s on 4 vCPUs (AMD EPYC).", "Our DFT code, r²SCAN DFPT Γ-point phonons, permittivity and Born charges with their ground state (24 atoms, 45 k-points, further k-points of its own for the field's response): 3.2 min on 16 vCPUs (AMD EPYC).", "pydefect, finite-size charge corrections, 7 runs: 2 s each on 4 vCPUs (AMD EPYC), summing to 14 s.", "Its runs, timed or not, include those on the perfect crystal, and any on an element, but not those behind its hull of competing phases."]}}